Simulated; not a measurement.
{"formula": "DyAl3(BO3)4", "space_group": "R32", "property": "refractive index and optical absorption", "method": {"name": "r²SCAN by independent particles, moved to HSE06's gap, without excitons, local fields, phonons or spin–orbit coupling", "program": "our DFT code"}, "notes": ["The 4f electrons of Dy are held in the core, so every transition from or to them is missing, and the real crystal can absorb light below these onsets.", "The onsets share the error of HSE06's gap. In our tests on 19 crystals other than halides to which it gave over 6 eV, HSE06 missed the measured gap, mostly an edge of absorption, by 0.65 eV on average, and was usually too narrow.", "Coordinates of k are in the reciprocal axes of the conventional cell.", "The remaining notes are on the crystal's structure and ground state.", "Dy is calculated as trivalent, with its 4f electrons held in the core, so their moment and levels are left out. Its PAW file is pslibrary's, regenerated with an added f projector that was set by agreement with VASP.", "The gap in r²SCAN is usually too narrow, but the 4f levels that are left out, above all Pr's and Tb's, can really lie inside a wide gap, and make the real one narrower still."], "structure": {"cell": {"a": 9.283, "c": 7.219}, "sites": [["Dy", "3a", 0, 0, 0], ["Al", "9d", 0.5557, 0, 0], ["B", "3b", 0, 0, 0.5], ["B", "9e", 0.4431, 0, 0.5], ["O", "9e", 0.5914, 0, 0.5], ["O", "9e", 0.8512, 0, 0.5], ["O", "18f", 0.0331, 0.2169, 0.1879]], "relaxed_in": "r²SCAN", "starting_structure": "a measured one from the Crystallography Open Database"}, "values": {"refractive_index_at_long_wavelengths": 1.72, "electronic_permittivity": 2.95, "refractive_index_at_589_nm": 1.73, "refractive_index_at_589_nm_by_polarisation": {"across c": 1.75, "along c": 1.69}, "birefringence_at_long_wavelengths": 0.059, "birefringence_at_589_nm": 0.061, "abbe_number": 79, "onset_of_direct_absorption_at_1_per_μm_eV": 7.55, "onset_above_band_gap_eV": 0.07, "onset_of_direct_absorption_at_10_per_μm_eV": 8.21, "direct_absorption_at_589_nm_per_μm": 0, "efficiency_of_an_ideal_solar_cell_0.5_μm_thick_by_direct_absorption_percent": 0.0}, "ground_state": {"method": "r²SCAN", "program": "our DFT code", "energy_above_hull_meV_per_atom": 0, "magnetic_order_without_4f_moments": "none"}, "notes_on_the_results": {"notes": ["Every transition is moved up by 1.22 eV, which makes the least direct gap 7.54 eV, as in HSE06. The band gap in HSE06 is 7.48 eV, and without phonons nothing is absorbed between the two.", "The transition across r²SCAN's least direct gap, at a point near k = (0.14, 0, 0.57), is weak: its Kane energy 2|p|²/m is 0.03 eV, as a mean over polarisations. The first transition at that point whose mean Kane energy is 1 eV or more lies 1.58 eV higher.", "Some polarisation reaches 1 per μm at 7.54 eV, and at 7.73 eV all of them do, a spread of 0.18 eV. By axis, it is first reached at 7.54 eV across c and 7.73 eV along c.", "Up to 15 eV, the mean ε₂, smoothed, has peaks of 4.2 at 10.7 eV and 2.6 at 14.3 eV."], "on_the_method": {"known_error": "We have no test with 4f electrons held in the core, and in our tests on 54 other crystals with direct gaps over 1.2 eV, it missed the refractive index measured below the gap by 3% on average."}}, "run_times": {"this_property": ["Our DFT code, HSE06 single point with band energies (20 atoms, 28 k-points, bands at 4 k-points): 40 s on 16 vCPUs (AMD EPYC).", "Our DFT code, r²SCAN single point with independent-particle optics, 2 runs (20 atoms, 100 k-points): 14 s (1 k-point for the optics, 40 empty bands) and 2.1 min (54 empty bands) on 4 vCPUs (AMD EPYC).", "Together these used 20 vCPU-minutes."]}}